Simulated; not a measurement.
{"formula": "La3IrGa3Si2", "space_group": "P-62m", "property": "optical response and colour of a metal", "method": {"name": "r²SCAN", "program": "dft", "known_error": "In our tests on 21 metals, its reflectance near 633 nm missed the measured one by 4 percentage points in the median, but by 19 to 28 in copper, TiN and AuAl₂, and in an earlier test by 38 in VN."}, "notes": ["The spectrum is that of independent particles, without local fields or spin–orbit coupling. The free electrons' damping isn't calculated, but taken as 0.1 eV. The transitions between bands are smeared by 0.1 eV, and their lifetimes, which would smooth peaks and dips, are left out.", "A reflectance is a flat surface's at normal incidence, and the colour is that of its mirror reflection in daylight. They and ε are means over polarisations. The film is free-standing and has that mean ε, and the sunlight is AM1.5G. The sphere is far smaller than the wavelength, and a value for a range is a mean over photon energy.", "r²SCAN misplaces the f levels of La, so the transitions from or to them are unreliable.", "The lowest plasmon is taken as the first energy at which ε₁ rises through zero with an ε₂ under 2, or under 5 if that zero is sharp. The strongest peak of energy loss can lie far higher. Over 8 eV ε₁ often grazes zero, so the plasmon can be many eV wide, and another zero could have counted. Its energy hasn't been tested against measurement."], "structure": {"cell": {"a": 7.243, "c": 4.356}, "sites": [["La", "3f", 0.4096, 0, 0], ["Ir", "1a", 0, 0, 0], ["Ga", "3g", 0.7769, 0, 0.5], ["Si", "2d", "1/3", "2/3", 0.5]], "relaxed_in": "r²SCAN", "starting_structure": "a guess, made by putting other elements into a known structure and scaling its cell"}, "values": {"unscreened_plasma_energy_of_free_electrons_eV": 2.62, "least_unscreened_plasma_energy_over_polarisations_eV": 2.29, "polarisation_of_plasmon_and_onset": "along c", "lowest_plasmon_eV": 13.87, "interband_onset_eV": null, "reflectance_percent": {"450 nm": 54, "550 nm": 54, "633 nm": 51, "650 nm": 51}, "permittivity_at_633_nm": {"ε1": 12, "ε2": 24}, "interband_ε2": {"0.5 eV": 6.5, "0.75 eV": 13, "1 eV": 16, "1.25 eV": 24, "1.5 eV": 29, "2 eV": 25, "3 eV": 20, "5 eV": 7.7}, "colour_CIELAB": {"L*": 78, "a*": -2, "b*": 0, "C*": 2}, "sunlight_absorbed_by_an_opaque_piece_percent": 48, "daylight_through_a_10_nm_film_percent": 17, "width_of_hyperbolic_range_eV": 0.02, "absorption_of_a_small_sphere_in_water_um2_per_um3": {"400 to 700 nm": 10, "700 to 1350 nm": 3.1}, "mean_interband_ε2_from_800_to_2500_nm": 18}, "ground_state": {"method": "r²SCAN", "program": "dft", "energy_above_hull_meV_per_atom": 168, "magnetic_order": "none"}, "notes_on_the_results": {"notes": ["The free electrons' plasma energy is 2.62 eV (2.3 across c and 3.2 along c). The plasmon is given for light polarised along c, where the crystal conducts best. That polarisation's ε₁ first rises through zero at 0.54 eV, but with an ε₂ of 8.4 that is too damped to count as a plasmon. The lowest zero that is sharp, or has little loss, is the plasmon at 13.87 eV.", "Up to 8 eV, the mean ε₂ of the transitions between bands has a local peak of 29 at 1.6 eV. For light polarised along c, the ε₂ of the transitions between bands is already over 1 at 0.3 eV, the lowest energy that is looked at, so no onset is given. A clear window, in which it stays under 1 just above the plasmon, is looked for only where the plasmon lies under 5 eV.", "At 633 nm, by axis, ε is 16 + 29i across c and 5.9 + 14i along c. Depending on the polarisation, it reflects 55% across c and 43% along c, a contrast of 12 points.", "The absorption of a small sphere of it in water has no strong, clear peak between 0.5 and 5 eV, but rises to 65 μm² per μm³ by 5 eV. The sphere's plasmon needs ε₁ near −3.5 and a small ε₂.", "From 2.70 eV to 3.19 eV, ε₁ is negative for one polarisation and positive for another, and that is the widest of several such stretches. But to count as hyperbolic it has to be larger in size than ε₂ in both, and no such range is 0.05 eV wide. Within that stretch it comes nearest at 3.06 eV, where ε is −1.8 + 20i across c and 2.1 + 21i along c."]}, "run_times": {"this_property": ["r²SCAN single point with independent-particle optics (9 atoms, 360 k-points, 149 bands, k·p interpolation between the k-points): 3.6 min on 4 vCPUs (AMD EPYC)."]}}